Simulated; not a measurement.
{"formula": "MgPt2Ag", "space_group": "P4/mmm", "property": "optical response and colour of a metal", "method": {"name": "r²SCAN", "program": "dft", "known_error": "In our tests on 21 metals, its reflectance near 633 nm missed the measured one by 4 percentage points in the median, but by 19 to 28 in copper, TiN and AuAl₂, and in an earlier test by 38 in VN."}, "notes": ["The spectrum is that of independent particles, without local fields or spin–orbit coupling. The free electrons' damping isn't calculated, but taken as 0.1 eV. The transitions between bands are smeared by 0.1 eV, and their lifetimes, which would smooth peaks and dips, are left out.", "A reflectance is a flat surface's at normal incidence, and the colour is that of its mirror reflection in daylight. They and ε are means over polarisations. The film is free-standing and has that mean ε, and the sunlight is AM1.5G. The sphere is far smaller than the wavelength, and a value for a range is a mean over photon energy.", "r²SCAN puts the filled d bands of Ag too high, so any transitions from them begin too low, in a true metal by some tenths of an eV.", "The lowest plasmon is taken as the first energy at which ε₁ rises through zero with an ε₂ under 2, or under 5 if that zero is sharp."], "values": {"unscreened_plasma_energy_of_free_electrons_eV": 6.59, "least_unscreened_plasma_energy_over_polarisations_eV": 6.13, "polarisation_of_plasmon_and_onset": "across c", "lowest_plasmon_eV": null, "interband_onset_eV": null, "reflectance_percent": {"450 nm": 53, "550 nm": 55, "633 nm": 58, "650 nm": 58}, "permittivity_at_633_nm": {"ε1": -5.4, "ε2": 16}, "interband_ε2": {"0.5 eV": 32, "0.75 eV": 33, "1 eV": 27, "1.25 eV": 23, "1.5 eV": 16, "2 eV": 15, "3 eV": 12, "5 eV": 5.6}, "plasmonic_quality_−ε1/ε2_at_633_nm": 0.35, "colour_CIELAB": {"L*": 79, "a*": 2, "b*": 2, "C*": 3}, "sunlight_absorbed_by_an_opaque_piece_percent": 34, "daylight_through_a_10_nm_film_percent": 29, "width_of_hyperbolic_range_eV": 0.0, "absorption_of_a_small_sphere_in_water_um2_per_um3": {"400 to 700 nm": 19, "700 to 1350 nm": 5.2}, "mean_interband_ε2_from_800_to_2500_nm": 26}, "structure": {"cell": {"a": 4, "c": 3.944}, "sites": [["Mg", "1a", 0, 0, 0], ["Pt", "2e", 0, 0.5, 0.5], ["Ag", "1c", 0.5, 0.5, 0]], "relaxed_in": "r²SCAN", "starting_structure": "a calculated one from the Alexandria database"}, "ground_state": {"method": "r²SCAN", "program": "dft", "energy_above_hull_meV_per_atom": 54, "magnetic_order": "none"}, "notes_on_the_results": {"notes": ["The free electrons' plasma energy is 6.59 eV (6.8 across c and 6.1 along c). The plasmon is given for light polarised across c, where the crystal conducts best. That polarisation's ε₁ first rises through zero at 8.16 eV, but with an ε₂ of 2.8 that is too damped to count as a plasmon. With such a loss a zero counts only if its width is under a fifth of its energy, and this one's width is more than that energy. That polarisation has no plasmon up to 24 eV.", "For light polarised across c, the ε₂ of the transitions between bands is already over 1 at 0.3 eV, the lowest energy that is looked at, so no onset is given.", "At 633 nm, depending on the polarisation, it reflects 60% across c and 53% along c, a contrast of 7 points.", "The absorption of a small sphere of it in water has no strong, clear peak between 0.5 and 5 eV, but rises to 84 μm² per μm³ by 5 eV. The sphere's plasmon needs ε₁ near −3.5 and a small ε₂.", "From 6.91 eV to 8 eV, the highest that is looked at, ε₁ is negative for one polarisation and positive for another. But to count as hyperbolic it has to be larger in size than ε₂ in both, and no such range is 0.05 eV wide. Within that stretch it comes nearest at 7.42 eV, where ε is −0.34 + 3.3i across c and 0.33 + 3.2i along c."]}, "run_times": {"this_property": ["r²SCAN single point with independent-particle optics (4 atoms, 896 k-points, 448-point k-mesh for the optics, 63 bands, k·p interpolation between the k-points): 38 s on 4 vCPUs (AMD EPYC)."]}}